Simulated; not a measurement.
{"formula": "La2In3Al", "space_group": "Fmmm", "property": "electric field gradients and quadrupole couplings", "method": {"name": "r²SCAN", "program": "dft", "known_error": "In our tests on 74 crystals, 83 quadrupole couplings of various elements lay typically 10% from the measured ones, and within 25% four times in five, though small ones can be far off."}, "notes": ["The gradients are for atoms at rest. Vzz is the tensor's principal value of largest size. A coupling is the size of eQVzz/h, for the isotope's tabulated quadrupole moment Q (Stone, IAEA, INDC(NDS)-0833, 2021). A site's number counts its element's sites in the structure's order.", "Spin–orbit coupling is left out, which can move the gradients at and beside In. In our tests it moved some heavy elements' by next to nothing, and Bi's in Bi₂Se₃ by over half."], "structure": {"cell": {"a": 8.066, "b": 9.707, "c": 16.814}, "sites": [["La", "8f", 0.25, 0.25, 0.25], ["La", "8g", 0.2474, 0, 0], ["In", "8i", 0, 0, 0.1703], ["In", "16m", 0, 0.2439, 0.4149], ["Al", "8i", 0, 0, 0.3335]], "relaxed_in": "r²SCAN", "starting_structure": "a calculated one from the Alexandria database"}, "values": {"sites": {"La1": {"Vzz_1e21_V_per_m2": -0.97, "asymmetry": 0.19, "isotope": "139La", "quadrupole_coupling_size_MHz": 4.82, "highest_NQR_line_MHz": 1.03}, "La2": {"Vzz_1e21_V_per_m2": -0.85, "asymmetry": 0.29, "isotope": "139La", "quadrupole_coupling_size_MHz": 4.23, "highest_NQR_line_MHz": 0.898}, "In1": {"Vzz_1e21_V_per_m2": 4.88, "asymmetry": 0.63, "isotope": "115In", "quadrupole_coupling_size_MHz": 91.1, "highest_NQR_line_MHz": 14.7}, "In2": {"Vzz_1e21_V_per_m2": 4.56, "asymmetry": 0.71, "isotope": "115In", "quadrupole_coupling_size_MHz": 85.1, "highest_NQR_line_MHz": 13.6}, "Al": {"Vzz_1e21_V_per_m2": 1.01, "asymmetry": 0.04, "Vzz_axis": "along a", "isotope": "27Al", "quadrupole_coupling_size_MHz": 3.58, "highest_NQR_line_MHz": 1.07}}}, "ground_state": {"method": "r²SCAN", "program": "dft", "energy_above_hull_meV_per_atom": 27, "magnetic_order": "none"}, "notes_on_the_results": {"notes": ["By Löwdin's projections, Al's p orbital along the axis of Vzz holds 0.75 electrons, and the two across it 0.73 each on average. These counts move charge from anions to cations, so they compare only between sites with like neighbours, and to about 0.03 electron. In our tests an imbalance of under 0.2 electron followed the gradient poorly.", "At La1, La2, In1 and In2, a coarser mesh of k-points may change the gradient by up to a quarter, or by 0.04 × 10²¹ V/m² where it is small.", "The remaining notes are on the crystal's structure and ground state.", "Started from a learned potential's guess instead, DFT relaxes the crystal into another form, with space group Fmmm and 28.59 Å³ per atom, which is 7 meV per atom lower, and which the energy above the hull doesn't count."]}, "run_times": {"this_property": ["r²SCAN single point with electric field gradients (12 atoms, 600 k-points): 16 s on 16 vCPUs (AMD EPYC).", "r²SCAN single point with electric field gradients (12 atoms, 252 k-points): 34 s on 4 vCPUs (AMD EPYC).", "r²SCAN single point (12 atoms, 252 k-points): 48 s on 4 vCPUs (AMD EPYC).", "Together these used 9.7 vCPU-minutes."]}}